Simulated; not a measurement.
{"layers_of": "SiCl", "formula": "SiCl", "series": "Only the coverage changes.", "face": "tetragonal MoSi₂(112)", "about": "Part of a network of reactions for the thermal atomic layer deposition of MoSi2 on itself. The slab was cut from the crystal at rev-vdW-DF2's lattice (a = 3.215, c = 7.867 Å), and is 8.3 Å thick, with its lowest 57% of atoms held and Si outermost. In rev-vdW-DF2 it had the lowest surface energy of 19 endings of 9 low-index faces that aren't polar, each in its smallest cell, at chemical potentials midway between those of the film's equilibria with its two neighbouring solids. In rev-vdW-DF2's tests of this slab with Cl, CO and an adatom, a finer k-mesh than the energies' moved an energy of adsorption by up to 0.02 eV (1.8%), a wider cell (where the site was the same) by 0.03 eV (2.3%), and more held layers by 0.09 eV (7.4%), where the percentages are of those energies' mean size. Its outer atoms shift off their symmetric places, in patterns that lie within 0.02 eV a cell of one another. The film is taken to be this form of the crystal, though it may grow in another, or be amorphous.", "method": "Plane-wave PAW DFT in our DFT code. rev-vdW-DF2 made the structures and vibrations, from starts that learned potentials proposed, and r²SCAN+rVV10, optB88-vdW and RPBE are single points on those structures. optB88-vdW is close kin to rev-vdW-DF2, so their agreement shows little. RPBE has no dispersion, so it binds large fragments too weakly, to the slab and to each other. A star marks what is adsorbed. Energies are electronic, with no zero-point energy unless they say so. PET-MAD ran with D3 dispersion. The slab is Mo24Si60, with its lowest 48 atoms held, in a cell of 1.24 nm² by 25 Å, with a dipole correction. Its k-mesh is 2×2 shifted for structures and 3×3 for energies, which are extrapolated from a Gaussian smearing of 0.2 eV. Each energy had a search for lower electronic states. rev-vdW-DF2's also tested for a magnet, and the other methods have spin only where it found one. Each layer is the lowest that was found with every copy whole and touching the slab, and with no atom of the slab over about 1.8 Å from its site. It has to repeat with the cell, so an order that doesn't fit is missed. Copies may not come within bonding distance, of about 1.25 single bonds, except by metal, Si or B atoms, or as bare P. Nothing here tests a layer against breaking up, or against a compound of the film.", "known_errors": ["Against 9 binding energies of H, O and small molecules on Ru, Rh and Ir, derived from measurements, the mean absolute error was 0.33 eV (29% of the mean size) in rev-vdW-DF2, 0.49 (43%) in r²SCAN+rVV10, 0.33 (29%) in optB88-vdW and 0.29 (25%) in RPBE. In rev-vdW-DF2, all of them were too strong. RPBE's error is mostly that of NH₃ and two alkanes, which it binds too weakly or not at all. In rev-vdW-DF2, 7 differences between them of over 0.2 eV (0.61 on average) were 25% off, and 100% had the right sign. So rev-vdW-DF2 missed our pass mark (0.2 eV and 25%, with differences under 50% off and 85% right in sign). Trends between faces are barely tested. No measured case had a halogen, a precursor or a large ligand, or was on Mo or a compound.", "Against the 7 densest layers seen in vacuum on Ru and Rh, the mean absolute error was 0.10 of a layer (17% of the mean size) in rev-vdW-DF2, 0.14 (23%) in r²SCAN+rVV10, 0.10 (17%) in optB88-vdW and 0.08 (14%) in RPBE. Ours end where one more molecule binds by under 30 kT, partly at assumed temperatures, and Cl's and Br's were 56% and 31% too dense in rev-vdW-DF2, though slow sticking may limit the measured ones. Against 2 measured falls of binding with coverage on Ru, the mean absolute error was 0.18 eV (41% of the mean size) in rev-vdW-DF2, 0.15 (34%) in r²SCAN+rVV10, 0.18 (40%) in optB88-vdW and 0.07 (16%) in RPBE. So rev-vdW-DF2 met our pass mark (20% in the layers, and 0.2 eV and 50% in the falls). No measured case was of a large ligand, or on Mo or a compound.", "For 42 random fragments and faces, a search twice as long from another seed differed by 0.010 eV a copy on average over 216 counts (4% of their mean change with coverage), and 0.24 at worst, where no atom of the slab had moved by over 0.8 Å. Where one had, it was 0.037 eV a copy on average over 69 counts (11% of their mean change with coverage), and 0.23 at worst.", "In 54 random cases with no spin in the narrower cells, VASP's r²SCAN+rVV10 gave the changes in a copy's mean energy with coverage within 0.011 eV of this program's on average (2.4% of their mean size), and 0.05 eV at worst."], "search": "At each count the learned potential PET-MAD began 64 to 96 relaxations, of ordered and random arrangements and of changes to the lowest. Another learned potential also ranked the lowest, with short anneals. DFT relaxed up to 5 of each count, and a lower one may exist.", "reaction": "SiH4(g) + HCl(g) → SiCl* + 2.5 H2(g)", "how_to_read": "A further copy's energy is the mean for those added since the row before. Structures have z from the clean slab's highest atom. Only the last listed copy vibrates, with everything else still, and it needn't be a typical one.", "clean_face_in_rev-vdW-DF2": {"sides_Å": [[12.86, 0.0], [-3.22, 9.64]], "repeats_of_its_smallest_cell": 6, "work_function_eV": 4.58, "highest_atoms_Å": "Si 4.80 4.79 -1.60; Si 8.02 1.57 -1.60; Si 11.23 4.79 -1.60; Si 1.59 1.57 -1.60; Si 1.59 8.00 -1.60; Si 8.01 8.00 -1.60; Mo 7.24 4.02 -1.16; Mo 10.45 0.81 -1.16; Mo 0.81 4.02 -1.16; Mo 4.02 0.81 -1.16; Mo 4.02 7.24 -1.16; Mo -2.41 7.24 -1.16; Si 6.43 6.37 -0.47; Si 9.65 3.15 -0.47; Si 0.00 6.37 -0.47; Si 3.22 3.15 -0.47; Si 3.21 9.58 -0.47; Si 9.64 9.58 -0.47; Si 5.81 2.31 0.00; Si 5.81 8.74 0.00; Si -0.62 2.31 0.00; Si -0.62 8.74 0.00; Si 2.60 5.52 0.00; Si 9.03 5.52 0.00"}, "layers": [{"copies": 1, "per_nm²": 0.8, "each_further_copy_eV": {"rev-vdW-DF2": -1.1, "r²SCAN+rVV10": -1.13, "optB88-vdW": -0.98, "RPBE": -0.62, "range": "0.51 eV, 53% of their mean size (0.15 eV without RPBE)", "signs": "agree"}, "in_rev-vdW-DF2": {"copies_by_their_bonds": {"Si to 1 Mo and 4 Si": 1}, "bonds_to_the_slab_Å": {"Si–Mo": "2.64", "Si–Si": "2.38 to 2.60"}, "mean_bader_charge_e": -0.15, "work_function_eV": 4.76, "largest_move_of_a_slab_atom_Å": 0.65, "the_last_copy's_wavenumbers_cm-1": "64 75 174 182 240 514", "structure_Å": "Si -2.10 5.20 0.55; Cl -1.52 4.98 2.54"}}, {"copies": 4, "per_nm²": 3.2, "mean_of_all_copies_eV": {"rev-vdW-DF2": -1.35, "r²SCAN+rVV10": -1.35, "optB88-vdW": -1.28, "RPBE": -0.8}, "in_rev-vdW-DF2": {"copies_by_their_bonds": {"Si to 1 Mo and 3 Si": 4}, "bonds_to_the_slab_Å": {"Si–Mo": "2.54 to 2.61", "Si–Si": "2.31 to 2.71"}, "to_the_nearest_other_copy_Å": "3.66", "mean_bader_charge_e": -0.05, "work_function_eV": 5.15, "largest_move_of_a_slab_atom_Å": 1.53, "the_last_copy's_wavenumbers_cm-1": "72 80 177 239 309 528", "structure_Å": "Si 2.25 0.39 0.60; Cl 2.06 1.51 2.37; Si 8.68 0.39 0.60; Cl 8.49 1.51 2.37; Si 9.28 7.47 1.14; Cl 10.28 7.72 2.95; Si 2.85 7.47 1.14; Cl 3.85 7.72 2.95"}}, {"copies": 6, "per_nm²": 4.8, "mean_of_all_copies_eV": {"rev-vdW-DF2": -1.25, "r²SCAN+rVV10": -1.22, "optB88-vdW": -1.2, "RPBE": -0.72}, "in_rev-vdW-DF2": {"copies_by_their_bonds": {"Si to 1 Mo and 2 Si": 2, "Si to 2 Si": 2, "Si to 1 Mo and 3 Si": 1, "Si to 1 Si": 1}, "bonds_to_the_slab_Å": {"Si–Mo": "2.57 to 2.62", "Si–Si": "2.30 to 2.92"}, "to_the_nearest_other_copy_Å": "2.36 to 2.45", "contacts_of_bonding_length_between_copies": {"Si–Si": 4}, "mean_bader_charge_e": -0.05, "work_function_eV": 5.35, "largest_move_of_a_slab_atom_Å": 1.76, "the_last_copy_is_bonded": "Si to 2 Si", "the_last_copy's_wavenumbers_cm-1": "54 71 161 256 383 502", "structure_Å": "Si 2.27 6.62 0.76; Cl 2.27 7.87 2.45; Si 11.20 6.36 1.18; Cl 11.35 7.74 2.75; Si 1.43 4.36 1.23; Cl 2.36 2.92 2.52; Si 12.04 4.27 2.00; Cl 11.37 3.99 3.95; Si 5.85 4.00 1.92; Cl 5.51 3.61 3.94; Si 7.38 5.78 1.66; Cl 7.38 7.19 3.20"}}, {"copies": 8, "per_nm²": 6.5, "mean_of_all_copies_eV": {"rev-vdW-DF2": -1.22, "r²SCAN+rVV10": -1.19, "optB88-vdW": -1.17, "RPBE": -0.61}, "in_rev-vdW-DF2": {"copies_by_their_bonds": {"Si to 1 Mo and 3 Si": 4, "Si to 1 Mo and 2 Si": 2, "Si to 3 Si": 1, "Si to 4 Si": 1}, "bonds_to_the_slab_Å": {"Si–Mo": "2.48 to 2.66", "Si–Si": "2.31 to 2.81"}, "to_the_nearest_other_copy_Å": "2.36 to 3.54", "contacts_of_bonding_length_between_copies": {"Si–Si": 2}, "mean_bader_charge_e": -0.07, "work_function_eV": 5.48, "largest_move_of_a_slab_atom_Å": 1.62, "the_last_copy_is_bonded": "Si to 1 Mo and 3 Si", "the_last_copy's_wavenumbers_cm-1": "75 92 190 230 336 546", "structure_Å": "Si 2.16 6.95 0.57; Cl 2.00 7.96 2.39; Si -0.37 4.15 1.08; Cl 0.84 4.33 2.78; Si 13.55 0.42 1.67; Cl 13.61 0.81 3.69; Si -2.01 5.85 1.18; Cl -1.90 6.94 2.96; Si 5.86 3.95 1.08; Cl 6.82 4.06 2.95; Si 4.80 1.81 0.96; Cl 4.04 1.51 2.87; Si 7.36 7.32 1.53; Cl 6.85 7.32 3.54; Si 9.35 1.11 1.18; Cl 10.20 1.46 3.02"}}, {"copies": 10, "per_nm²": 8.1, "mean_of_all_copies_eV": {"rev-vdW-DF2": -1.19, "r²SCAN+rVV10": -1.15, "optB88-vdW": -1.13, "RPBE": -0.54}, "in_rev-vdW-DF2": {"copies_by_their_bonds": {"Si to 1 Mo and 2 Si": 4, "Si to 1 Mo and 3 Si": 2, "Si to 2 Si": 2, "Si to 1 Si": 1, "Si to 3 Si": 1}, "bonds_to_the_slab_Å": {"Si–Mo": "2.54 to 2.71", "Si–Si": "2.36 to 2.93"}, "to_the_nearest_other_copy_Å": "2.35 to 3.37", "contacts_of_bonding_length_between_copies": {"Si–Si": 7}, "mean_bader_charge_e": -0.03, "work_function_eV": 5.71, "largest_move_of_a_slab_atom_Å": 1.43, "the_last_copy_is_bonded": "Si to 1 Mo and 2 Si", "the_last_copy's_wavenumbers_cm-1": "71 114 165 261 295 492", "structure_Å": "Si 0.49 4.86 1.36; Cl 1.24 3.52 2.83; Si 9.33 7.77 1.14; Cl 10.45 8.07 2.88; Si 4.42 4.23 1.89; Cl 4.18 4.55 3.93; Si 0.78 7.20 1.91; Cl 0.73 7.30 3.98; Si 11.08 4.25 1.75; Cl 10.76 4.29 3.79; Si 7.18 7.17 1.90; Cl 7.15 7.41 3.96; Si 2.93 7.70 1.12; Cl 4.01 8.11 2.86; Si 9.15 1.09 1.10; Cl 10.11 1.10 2.94; Si 6.66 4.87 1.40; Cl 7.56 3.80 3.03; Si 4.73 1.93 1.20; Cl 4.29 0.83 2.92"}}, {"copies": 12, "per_nm²": 9.7, "mean_of_all_copies_eV": {"rev-vdW-DF2": -1.09, "r²SCAN+rVV10": -1.05, "optB88-vdW": -1.03, "RPBE": -0.38}, "in_rev-vdW-DF2": {"copies_by_their_bonds": {"Si to 1 Mo and 2 Si": 4, "Si to 2 Si": 4, "Si to 1 Mo and 3 Si": 2, "Si to 3 Si": 1, "Si to 1 Si": 1}, "bonds_to_the_slab_Å": {"Si–Mo": "2.58 to 2.66", "Si–Si": "2.33 to 2.93"}, "to_the_nearest_other_copy_Å": "2.26 to 2.49", "contacts_of_bonding_length_between_copies": {"Si–Si": 9, "Cl–Si": 1}, "mean_bader_charge_e": -0.03, "work_function_eV": 5.54, "largest_move_of_a_slab_atom_Å": 0.47, "the_last_copy_is_bonded": "Si to 1 Si", "the_last_copy's_wavenumbers_cm-1": "112 121 164 268 342 534", "structure_Å": "Si 9.44 1.08 1.22; Cl 10.66 0.77 2.90; Si 2.83 7.62 1.16; Cl 4.12 7.53 2.79; Si 5.81 4.38 1.03; Cl 7.20 3.96 2.80; Si 3.16 1.53 1.37; Cl 4.26 0.73 2.99; Si 0.67 7.13 1.94; Cl 0.88 7.25 4.01; Si 10.51 4.60 1.48; Cl 10.21 3.89 3.43; Si 3.69 3.92 1.95; Cl 3.95 4.22 4.00; Si 7.64 7.52 1.60; Cl 7.20 7.04 3.58; Si 0.90 0.87 1.94; Cl 0.86 0.85 4.03; Si 10.02 8.20 1.34; Cl 10.59 7.13 3.11; Si 0.03 4.85 1.32; Cl 0.74 3.91 3.08; Si 7.38 1.81 2.14; Cl 7.33 1.01 4.04"}}], "denser_layers": "With 13 copies PET-MAD's relaxations left no such layer: a copy broke up (21 starts); a copy rose out of contact with the slab (11 starts). DFT didn't try that count. So the last row is where the search ended, and a real layer may saturate before or after it.", "doubts": ["Some of these results are doubtful; see the notes after them."], "notes_on_the_results": {"doubts": ["With 4, 6, 8, 10 in the cell, atoms of the slab move by up to 1.8 Å, which the listed structures don't show. So those energies include a lifting of atoms or a rebuilding of the face, which wasn't searched for itself. They can lie several eV a cell above the lowest, so no further copy's energy is listed between such a row and the next."]}, "run_times": ["a search for a fragment's layers with the learned potential PET-MAD (120 atoms): 1,699 s on 16 vCPUs (AMD EPYC).", "anneals by molecular dynamics, and relaxations with a learned potential, and not DFT, 6 runs (86 to 108 atoms): 84 to 129 s each on one shared H100.", "relaxations with a learned potential, and not DFT, 6 runs (86 to 108 atoms): 1 to 2 s each on one shared H100.", "rev-vdW-DF2 relaxation of a slab in our DFT code, 25 runs (84 to 108 atoms): 23 to 113 s each on 16 vCPUs (AMD EPYC).", "rev-vdW-DF2 single point on a slab in our DFT code, with a search for lower electronic states, 8 runs (84 to 108 atoms): 16 to 301 s each on 16 vCPUs (AMD EPYC).", "r²SCAN+rVV10 single point on a slab in our DFT code, with a search for lower electronic states, 7 runs (84 to 108 atoms): 92 to 133 s each on 16 vCPUs (AMD EPYC).", "optB88-vdW single point on a slab in our DFT code, with a search for lower electronic states, 7 runs (84 to 108 atoms): 29 to 52 s each on 16 vCPUs (AMD EPYC).", "RPBE single point on a slab in our DFT code, with a search for lower electronic states, 7 runs (84 to 108 atoms): 24 to 41 s each on 16 vCPUs (AMD EPYC).", "rev-vdW-DF2 force constants of an adsorbate by finite differences in our DFT code, 6 runs (86 to 108 atoms): 108 to 171 s each on 16 vCPUs (AMD EPYC)."]}